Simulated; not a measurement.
{"formula": "CaAgAlF6", "space_group": "P-31c", "property": "surface energy and band edges", "of": {"face": "(0 0 0 1)", "termination": "half a plane of Ag, with 3 F at 1.29 Å beneath it as cut"}, "method": {"name": "r²SCAN on a slab", "program": "dft"}, "notes": ["The cut leaves half of one plane on each side, and a face that ends in a whole plane can have very different values.", "The cut breaks 11.1 Ag–F (2.47 Å) bonds per nm², for the two new faces together.", "The slab is bare and stoichiometric. A learned potential (PET-OMat) chose its cut and starting positions, from which r²SCAN relaxed it, with its middle held.", "The remaining notes are on the crystal's structure and ground state.", "r²SCAN puts Cu's and Ag's filled d levels too high, so such a compound's gap is typically 1 to 2 eV too narrow, and can close."], "caution": "Some of these results are doubtful; see the notes after them.", "values": {"surface_energy_J_per_m2": null, "ionisation_energy_eV": null, "electron_affinity_eV": null}, "structure": {"cell": {"a": 5.589, "c": 9.226}, "sites": [["Ag", "2b", 0, 0, 0], ["Ca", "2c", "1/3", "2/3", 0.25], ["Al", "2d", "2/3", "1/3", 0.25], ["F", "12i", 0.0593, 0.4028, 0.6401]], "relaxed_in": "r²SCAN", "starting_structure": "a calculated one from the Alexandria database", "slab": {"atoms": 108, "thickness_A": 27.7, "surface_cell": {"a": 5.59, "b": 9.68, "gamma": 90.0}}}, "ground_state": {"method": "r²SCAN", "program": "dft", "energy_above_hull_meV_per_atom": 61, "magnetic_order": "none"}, "notes_on_the_results": {"notes": ["More than 3.5 Å below the face, neighbouring atoms move 0.8 Å against each other as the slab relaxes, so it may no longer be a piece of this crystal. So its figures are unreliable, and none is given as a value."], "on_the_method": {"known_error": "None applies, since it gives no value."}}, "run_times": {"this_property": ["The learned potential PET-OMat, first guess at the structure, which DFT may not use (18 atoms): 8 s on 4 vCPUs (AMD EPYC).", "The learned potential PET-OMat, screening and relaxations of candidate slabs, 3 runs (at most 128 atoms): from 3.4 min (1 face) to 16 min (13 faces) on 16 vCPUs, summing to 27 min.", "r²SCAN relaxation in a fixed cell, 4 runs (cell with vacuum): from 25 s (72 atoms, 6 k-points, 4 steps) to 2.5 min (72 atoms, 6 k-points, 16 steps) on 16 vCPUs (Intel Xeon), summing to 6.7 min.", "r²SCAN single point, 5 runs: from 27 s (36 atoms, 36 k-points) to 2.1 min (108 atoms, 12 k-points, cell with vacuum) on 16 vCPUs (Intel Xeon), summing to 4.5 min.", "r²SCAN single point, 2 runs: 14 s (18 atoms, 64 k-points) and 31 s (36 atoms, 24 k-points) on 4 vCPUs (Intel Xeon).", "r²SCAN single point with band energies (108 atoms, 12 k-points, bands at 22 k-points, cell with vacuum): 3.2 min on 16 vCPUs (Intel Xeon).", "r²SCAN single point with band energies, 2 runs (18 atoms, bands at 1 k-point): 6 s (48 k-points) and 7 s (32 k-points) on 4 vCPUs (Intel Xeon).", "HSE06 single point with band energies (18 atoms, 32 k-points, bands at 2 k-points): 21 s on 16 vCPUs (AMD EPYC).", "Together these used 11 vCPU-hours.", "These runs were for 3 cuts of its faces together."]}}